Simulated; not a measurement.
{"formula": "KNaMnO2", "space_group": "Cccm", "property": "orbital make-up of the electronic states", "method": {"name": "r²SCAN+U (U = 1.7 eV on Mn), with Löwdin's projections of the states", "program": "our DFT code", "known_error": "In our tests on eleven compounds of Cr to Ni, VASP's U, which acts on other orbitals than our DFT code's, gave the d states 1 to 9 points more of the valence edge, in one made the lowest empty state another band's, and moved the d states' centre up by up to 0.4 eV and the anion's p down by up to 0.6 in the five where those were compared, while another choice of orbitals often changes a share by 10 to 60% of itself."}, "notes": ["Our DFT code projects the states on free atoms' orbitals, made orthogonal by Löwdin's method, and our own script averages over energy, so counts and shares are approximate.", "A shell's centre is the mean energy of the middle 80% of its filled states, over all its element's atoms, and its marks are the means around their 10% and 90% points. Its count includes its share of the bonds, so a formally empty shell has one too.", "What a shell has below the lowest energy that is counted, as in the 2s bands of N, O and F, is left out, so its count can be short.", "Energies are from the valence-band top, and states are counted down to −12 eV, or −17 for K 3p. A shell may have gaps between its marks, so its centre is a mean and needn't be a level. Weight in a distant band can pull a mark far out, and the centre too.", "The U lowers the filled states of the shell that it acts on and raises the empty ones, so these figures depend on its size.", "The shares of the highest filled and the lowest empty state are means over any states that are degenerate with them. Those within 0.3 eV can differ, since a flatter band nearby can outweigh that state.", "The remaining notes are on the crystal's structure and ground state.", "In our tests on oxides of divalent Mn or Ni, the gap in r²SCAN with a U was mostly too narrow, by up to 1.8 eV.", "r²SCAN+U can choose the wrong magnetic order, or give one to a crystal that really has none."], "caution": "Some of these results are doubtful; see the notes after them.", "values": {"filled_shells": {"K 3p": {"electrons_per_atom": 5.9, "centre_eV": -13.9, "lower_mark_eV": -14.4, "upper_mark_eV": -13.4}, "Mn 3d": {"electrons_per_atom": 5.2, "centre_eV": -2.2, "lower_mark_eV": -4.0, "upper_mark_eV": -0.2}, "O 2p": {"electrons_per_atom": 5.3, "centre_eV": -2.39, "lower_mark_eV": -3.9, "upper_mark_eV": -0.4}}, "shares_within_0.3_eV_of_the_valence_band_top_percent": {"O 2p": 48, "Mn 3d": 47, "the rest": 5}, "shares_within_0.3_eV_of_the_conduction_band_bottom_percent": {"O 2p": 4, "Mn 3d": 1, "the rest": 95}, "shares_of_the_highest_filled_state_percent": {"O 2p": 53, "Mn 3d": 43, "the rest": 4}, "shares_of_the_lowest_empty_state_percent": {"Mn 3d": 1, "O 2p": 1, "the rest": 98}}, "structure": {"cell": {"a": 9.294, "b": 9.605, "c": 6.939}, "sites": [["K", "4a", 0, 0, 0.25], ["K", "4e", 0.25, 0.25, 0], ["Na", "8g", 0.3512, 0, 0.25], ["Mn", "8l", 0.1076, 0.7323, 0], ["O", "8h", 0, 0.3019, 0.25], ["O", "8l", 0.2216, 0.9152, 0]], "relaxed_in": "r²SCAN+U (U = 1.7 eV on Mn)", "starting_structure": "a calculated one from the Materials Project"}, "ground_state": {"method": "r²SCAN+U", "program": "our DFT code", "energy_above_hull_meV_per_atom": 0, "magnetic_order": "antiferromagnetic"}, "notes_on_the_results": {"notes": ["The highest energy at which K 3p holds most of the states is −13.25 eV, and the next band begins 8.75 eV above that.", "The rest of the states lies in shells that aren't named, such as most elements' outer s, or in no orbital, as between the atoms. At the conduction-band bottom it is so large that the named shells are a poor description. Most metals' empty p shells aren't projected on, so their neighbours' counts and shares take in part of that weight."]}, "run_times": {"this_property": ["Our DFT code, r²SCAN+U single point with density of states (20 atoms, 4×4×4 k-mesh, 648-point k-mesh for the density of states, spin-polarised): 99 s on 16 vCPUs (AMD EPYC)."]}}